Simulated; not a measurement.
{"formula": "Li4Co3MnO8", "space_group": "P-1", "property": "band gap", "method": {"name": "HSE06, without phonons or spin–orbit coupling", "program": "dft", "known_error": "In our tests on 44 magnetic insulators of 3d metals, HSE06 missed the measured gap, mostly an edge of absorption, by 0.7 eV on average, and was usually too wide."}, "notes": ["If this gap lies between the filled and the empty d levels of Co, HSE06 may overstate it, since in pyrite it sets such levels over 1 eV farther apart than GW does (Zhang and Jiang, 2021, Front. Chem. 9, 747972).", "Excitations within a partly filled d shell can absorb light far below this gap.", "The remaining notes are on the crystal's structure and ground state.", "r²SCAN+U can choose the wrong magnetic order, or give one to a crystal that really has none."], "structure": {"cell": {"a": 2.849, "b": 4.904, "c": 9.588, "alpha": 79.77, "beta": 88.59, "gamma": 88.79}, "sites": [["Li", "2i", -0.0148, 0.2471, 0.2486], ["Li", "2i", 0.4819, 0.7493, 0.2432], ["Co", "1a", 0, 0, 0], ["Co", "1e", 0.5, 0.5, 0], ["Co", "1f", 0.5, 0, 0.5], ["Mn", "1g", 0, 0.5, 0.5], ["O", "2i", -0.0108, 0.6295, 0.1074], ["O", "2i", 0.0113, 0.8769, 0.3894], ["O", "2i", 0.4534, 0.3612, 0.3804], ["O", "2i", 0.5096, 0.8714, 0.8927]], "relaxed_in": "r²SCAN+U (U = 2.3 eV on Co and 1.7 eV on Mn)", "starting_structure": "a calculated one from the Materials Project"}, "values": {"band_gap_eV": 2.82, "gap_type": null, "least_direct_gap_eV": null, "sizes_of_the_largest_moments_within_atomic_spheres_μB": {"Mn": 3.27}}, "ground_state": {"method": "r²SCAN+U", "program": "dft", "energy_above_hull_meV_per_atom": 35, "band_gap_eV": 1.31, "magnetic_order": "antiferromagnetic"}, "notes_on_the_results": {"notes": ["Whether the gap is direct is left open, since the calculated cell, of 32 atoms, is nearly 8 copies of a smaller one, whose bands it folds together."]}, "run_times": {"this_property": ["HSE06 single point with band energies (32 atoms, 32 k-points, bands at 4 k-points, spin-polarised): 2.2 min on 16 vCPUs (Intel Xeon)."]}}